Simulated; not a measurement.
{"material": "amorphous Fe₅₇B₃₂Si₁₁", "nominal_atomic_percent": {"B": 32.0, "Fe": 57.0, "Si": 11.0}, "how_its_cells_were_made": "The learned potential PET-OMat-S 1.0 cooled 4 melts of about 100 atoms (starting temperature 2300 to 2400 K) at 64 to 66 K/ps, with its pressure corrected to DFT's, to 45% of their starting temperature, and then to 300 K in a few ps. VASP, in r²SCAN at one k-point, with collinear spin from a ferromagnetic start, then relaxed each glass's atoms and volume at 0 K. So fast a quench leaves more disorder than a real glass has, and the composition may really crystallise or unmix.", "cell": "Number 3 of 4. One cell's values scatter about the glass's.", "atoms_in_the_cell": {"B": 32, "Fe": 57, "Si": 11}, "structure": {"method": "A learned potential's quench, relaxed in r²SCAN by VASP.", "cubic_cell_side_angstrom": 9.845, "positions_angstrom": {"B": [[3.31, 6.86, 0.59], [9.75, 4.96, 9.29], [5.36, 8.92, 5.81], [4.85, 7.25, 5.39], [6.42, 1.83, 0.86], [1.62, 3.46, 2.32], [9.53, 8.57, 1.65], [6.48, 6.11, 7.96], [8.47, 8.84, 0.34], [0.94, 0.01, 1.92], [0.22, 1.87, 9.43], [5.37, 4.96, 8.52], [5.32, 7.08, 2.17], [7.57, 2.99, 0.28], [5.82, 2.15, 6.79], [7.81, 6.88, 4.24], [7.63, 1.88, 7.13], [1.32, 5.6, 8.54], [0.07, 4.41, 4.72], [1.82, 1.9, 3.24], [5.23, 9.09, 8.96], [5.48, 4.17, 2.94], [2.52, 0.0, 0.62], [3.47, 6.62, 6.58], [7.8, 9.21, 2.05], [5.58, 2.52, 3.56], [6.22, 5.45, 1.87], [1.89, 7.06, 9.36], [6.13, 8.63, 2.19], [4.4, 1.28, 3.78], [8.7, 8.22, 5.08], [7.27, 5.5, 5.36]], "Fe": [[5.42, 6.68, 0.05], [0.43, 4.48, 6.84], [4.38, 1.17, 0.27], [3.66, 2.92, 2.75], [7.2, 3.15, 2.27], [9.56, 3.6, 1.03], [1.74, 5.33, 0.8], [1.78, 7.99, 1.39], [6.98, 8.83, 4.12], [7.55, 7.11, 2.04], [2.87, 0.89, 4.98], [2.34, 1.35, 8.86], [8.76, 1.18, 1.38], [9.28, 6.21, 5.56], [4.58, 8.85, 3.76], [2.75, 4.71, 6.58], [0.07, 7.36, 3.47], [4.06, 5.3, 1.81], [7.68, 5.16, 0.27], [6.6, 9.68, 7.33], [4.33, 3.19, 8.08], [0.59, 9.52, 9.58], [8.72, 3.25, 8.48], [6.6, 3.71, 4.8], [1.81, 3.34, 4.72], [8.38, 0.35, 5.86], [0.66, 8.85, 5.59], [5.85, 0.82, 2.45], [3.21, 8.57, 8.92], [9.27, 9.64, 3.44], [1.26, 5.22, 3.2], [8.7, 2.97, 5.66], [3.13, 6.99, 3.14], [6.32, 1.91, 8.73], [6.99, 7.41, 6.15], [6.62, 9.66, 0.38], [6.81, 4.01, 7.3], [4.28, 0.62, 7.29], [0.22, 1.43, 7.32], [4.32, 8.67, 1.18], [8.33, 4.99, 3.44], [1.48, 3.55, 8.79], [5.16, 5.39, 6.32], [5.01, 7.64, 7.54], [4.34, 2.87, 5.48], [5.54, 3.86, 0.47], [8.41, 0.61, 8.74], [1.52, 1.81, 1.18], [3.46, 5.69, 8.67], [3.07, 0.45, 2.47], [7.32, 7.81, 8.79], [9.67, 7.09, 9.47], [9.67, 2.79, 3.27], [5.79, 6.12, 3.92], [1.52, 7.18, 7.33], [3.26, 8.44, 5.79], [5.83, 0.97, 5.14]], "Si": [[1.78, 6.66, 5.12], [1.93, 8.9, 3.76], [7.72, 1.52, 3.86], [8.53, 5.91, 7.74], [0.51, 1.27, 4.91], [2.38, 2.41, 6.8], [9.54, 5.99, 1.61], [9.15, 8.46, 7.42], [3.7, 4.91, 4.28], [1.96, 9.63, 7.24], [3.22, 3.4, 0.42]]}}, "density": {"method": "The volume that VASP's r²SCAN gave after the learned potential's quench.", "known_error": "Against 31 measured amorphous metals it was 3% high on average, and its root-mean-square error in a change was 9%.", "g_per_cm3": 6.68}}